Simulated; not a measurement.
{"formula": "Ca3(BO3)2", "space_group": "P-1", "property": "orbital make-up of the electronic states", "method": {"name": "r²SCAN, with Löwdin's projections of the states", "program": "our DFT code", "known_error": "In our tests on 61 crystals, our DFT code and VASP agreed within 0.05 eV on a centre and 1 point on a share nine times in ten, but another choice of orbitals often changes a share by 10 to 60% of itself, and typically moves a centre by 0.1 eV, or by 0.3 for an early metal's d and 0.7 for a metal's p."}, "notes": ["Our DFT code projects the states on free atoms' orbitals, made orthogonal by Löwdin's method, and our own script averages over energy, so counts and shares are approximate.", "A shell's centre is the mean energy of the middle 80% of its filled states, over all its element's atoms, and its marks are the means around their 10% and 90% points. Its count includes its share of the bonds, so a formally empty shell has one too.", "What a shell has below the lowest energy that is counted, as in the 2s bands of N, O and F, is left out, so its count can be short.", "Energies are from the valence-band top, and states are counted down to −12 eV. A shell may have gaps between its marks, so its centre is a mean and needn't be a level. Weight in a distant band can pull a mark far out, and the centre too.", "The shares of the highest filled and the lowest empty state are means over any states that are degenerate with them. Those within 0.3 eV can differ, since a flatter band nearby can outweigh that state.", "The empty d shell of Ca is projected on for the shares, and not for the counts.", "The d shell of Ca is wide enough to take in part of the neighbours' states, so its weight in the filled states can be too high.", "The remaining notes are on the crystal's structure and ground state.", "The gap in r²SCAN is typically 20 to 30% too narrow, by our tests."], "caution": "Some of these results are doubtful; see the notes after them.", "values": {"filled_shells": {"B 2p": {"electrons_per_atom": 1.0, "centre_eV": -4.46, "lower_mark_eV": -5.1, "upper_mark_eV": -3.1}, "O 2p": {"electrons_per_atom": 5.1, "centre_eV": -2.72, "lower_mark_eV": -5.4, "upper_mark_eV": -0.8}}, "shares_within_0.3_eV_of_the_valence_band_top_percent": {"O 2p": 95, "Ca 3d": 4, "the rest": 1}, "shares_within_0.3_eV_of_the_conduction_band_bottom_percent": {"Ca 3d": 47, "O 2p": 8, "B 2p": 5, "the rest": 40}, "shares_of_the_highest_filled_state_percent": {"O 2p": 98, "Ca 3d": 1, "the rest": 1}, "shares_of_the_lowest_empty_state_percent": {"Ca 3d": 42, "O 2p": 6, "B 2p": 4, "the rest": 48}}, "structure": {"cell": {"a": 4.981, "b": 5.34, "c": 6.057, "alpha": 112.2, "beta": 93.64, "gamma": 116.71}, "sites": [["Ca", "1a", 0, 0, 0], ["Ca", "2i", 0.2618, 0.4307, 0.6716], ["B", "2i", 0.3293, 0.7713, 0.2524], ["O", "2i", 0.2061, 0.9653, 0.3248], ["O", "2i", 0.2073, 0.5139, 0.3063], ["O", "2i", 0.4598, 0.1948, 0.8827]], "relaxed_in": "r²SCAN", "starting_structure": "a calculated one from the Alexandria database"}, "ground_state": {"method": "r²SCAN", "program": "our DFT code", "energy_above_hull_meV_per_atom": 59, "magnetic_order": "none"}, "notes_on_the_results": {"notes": ["The rest of the states lies in shells that aren't named, such as most elements' outer s, or in no orbital, as between the atoms. At the conduction-band bottom it is so large that the named shells are a poor description. Most metals' empty p shells aren't projected on, so their neighbours' counts and shares take in part of that weight.", "The remaining notes are on the crystal's structure and ground state.", "The crystal lies 59 meV per atom above another structure of this formula, a measured one (COD 9007607) in space group R-3c."]}, "run_times": {"this_property": ["Our DFT code, r²SCAN single point with density of states, 2 runs (11 atoms, 180 k-points, 1,859-point k-mesh for the density of states): 27 to 28 s each on 16 vCPUs (AMD EPYC).", "Of these, the runs added for the analysis of the shells (methods run: r²SCAN) used 7.2 vCPU-minutes.", "Of these, the runs added for the analysis of the band edges (methods run: r²SCAN) used 7.5 vCPU-minutes.", "A calculation may also rest on runs that weren't added for it."]}}